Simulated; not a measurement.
{"formula": "Zn2TeS", "space_group": "P-4m2", "property": "lattice thermal conductivity", "of": {"temperature_K": 300}, "method": {"name": "the phonons' Boltzmann equation with three-phonon, four-phonon and isotope scattering, and wave-like tunnelling between branches, on forces from r²SCAN", "program": "The DFT code, phono3py 4.13 and FourPhonon 1.3, with our own scripts for the force constants", "known_error": "In our test of r²SCAN near 300 K on 44 crystals that are bonded in three dimensions, it lay typically 13% above single crystals' measured values and 50% above polycrystals', and one in ten was off by a factor of 2."}, "notes": ["Te and S are ordered here on sites with like surroundings, over which a real sample may mix them at random. The conductivity is the ordered model's. Scattering by disorder is left out, so the disordered alloy's may be several times lower, above all where it mixes unlike masses.", "The conductivity is a mean over directions, for the perfect lattice as it is at 0 K, whether or not that survives to this temperature.", "The force constants were fitted to the forces in 128 randomly displaced supercells, with Born charges found by perturbation theory with r²SCAN.", "The strongest bonds set the cubic forces' share, which says little of a loosely held atom.", "The carriers' medians are weighted by the heat that each mode carries, and that of the free path needn't be the product of the other two. These medians follow whichever modes still carry the heat, so more scattering can raise them.", "Branches are counted from the lowest at each wavevector.", "The phonons' mesh has 3,757 wavevectors, and a listed mode's share of the heat is that of all its equivalent wavevectors together. The modes nearest Γ also stand for the longer waves that the mesh misses, so their shares, and those of the lowest frequencies, depend on the mesh. The four-phonon rates are sampled at random, so the lifetime and share of a mode that is scattered mostly that way can be far off.", "Tunnelling between branches is in the conductivity, and is left out of the shares of the heat and of the medians.", "The grains' walls are taken to scatter every phonon. The values by axis within one grain include tunnelling.", "Wavevectors q are in the reciprocal axes of the conventional cell.", "The values leave out spin–orbit coupling.", "The remaining notes are on the crystal's structure and ground state.", "The gap in r²SCAN is typically 20 to 30% too narrow, by our tests.", "With spin–orbit coupling a gap in r²SCAN is usually too narrow, so it needn't be nearer the real one than the gap without."], "values": {"conductivity_W_per_m_K": 13, "conductivity_by_axis_W_per_m_K": {"a": 14, "b": 14, "c": 11}, "isotopically_pure_conductivity_W_per_m_K": 13, "conductivity_in_100_nm_grains_W_per_m_K": 5.2, "conductivity_by_axis_within_one_100_nm_grain_W_per_m_K": {"a": 5.7, "b": 5.7, "c": 4.1}, "frequency_below_which_heat_is_carried_in_100_nm_grains_cm-1": {"50%": 52, "90%": 100}, "percent_of_heat_by_the_lowest_three_branches_in_100_nm_grains": 84, "lattice_thermal_diffusivity_mm2_per_s": 7.8, "isochoric_heat_capacity_MJ_per_m3_K": 1.63, "heat_carriers": {"median_free_path_nm": 160, "median_speed_km_per_s": 2.2, "median_lifetime_ps": 75, "percent_of_heat_capacity_that_carries_half_the_heat": 1.1}, "frequency_below_which_heat_is_carried_cm-1": {"50%": 43, "90%": 67}, "percent_of_heat_by_frequency_cm-1": {"0 to 10": 2, "10 to 20": 12, "20 to 30": 16, "30 to 40": 17, "40 to 50": 22, "50 to 60": 16, "60 to 70": 7, "70 to 80": 2, "80 to 90": 1, "over 90": 5}, "percent_of_heat_by_branch": {"1": 37, "2": 30, "3": 25, "4": 2, "5": 4, "6": 1, "7 to 12": 0}, "modes_that_carry_the_most_heat": [{"branch": 3, "at": "q = (1/17, 0, 0)", "equivalent_wavevectors": 4, "frequency_cm-1": 22, "speed_km_per_s": 4.5, "lifetime_ps": 220, "percent_of_heat": 3.1}, {"branch": 1, "at": "q = (1/17, 0, 0)", "equivalent_wavevectors": 4, "frequency_cm-1": 9, "speed_km_per_s": 1.9, "lifetime_ps": 930, "percent_of_heat": 2.2}, {"branch": 3, "at": "q = (0, 0, 1/13)", "equivalent_wavevectors": 2, "frequency_cm-1": 18, "speed_km_per_s": 4.0, "lifetime_ps": 410, "percent_of_heat": 2.1}, {"branch": 2, "at": "q = (1/17, 0, 1/13)", "equivalent_wavevectors": 8, "frequency_cm-1": 15, "speed_km_per_s": 2.3, "lifetime_ps": 310, "percent_of_heat": 1.9}, {"branch": 3, "at": "q = (1/17, 0, 1/13)", "equivalent_wavevectors": 8, "frequency_cm-1": 31, "speed_km_per_s": 4.7, "lifetime_ps": 76, "percent_of_heat": 1.9}, {"branch": 3, "at": "q = (1/17, 1/17, 1/13)", "equivalent_wavevectors": 8, "frequency_cm-1": 36, "speed_km_per_s": 4.2, "lifetime_ps": 100, "percent_of_heat": 1.9}, {"branch": 3, "at": "q = (1/17, 1/17, 0)", "equivalent_wavevectors": 4, "frequency_cm-1": 28, "speed_km_per_s": 4.0, "lifetime_ps": 190, "percent_of_heat": 1.8}, {"branch": 3, "at": "q = (2/17, 1/17, 0)", "equivalent_wavevectors": 8, "frequency_cm-1": 45, "speed_km_per_s": 4.0, "lifetime_ps": 110, "percent_of_heat": 1.7}], "heat_capacity_weighted_anharmonic_linewidth_percent_of_frequency": 2.1, "cubic_forces_at_classical_thermal_displacements_percent_of_harmonic": 21, "four_phonon_percent_of_heat_carrying_phonons_scattering": 18, "tunnelling_percent_of_conductivity": 1}, "structure": {"cell": {"a": 4.081, "c": 5.728}, "sites": [["Zn", "2g", 0, 0.5, 0.2813], ["Te", "1a", 0, 0, 0], ["S", "1c", 0.5, 0.5, 0.5]], "relaxed_in": "r²SCAN", "starting_structure": "a calculated one from the Open Quantum Materials Database"}, "ground_state": {"method": "r²SCAN", "program": "dft", "energy_above_hull_meV_per_atom": 68, "magnetic_order": "none"}, "notes_on_the_results": {"notes": ["The conductivity would be 23% higher without four-phonon scattering, and 1% lower in the relaxation-time approximation.", "Our own correction for the longest sound waves, which phono3py's mesh samples poorly, gives 9% of the conductivity.", "By the fitted force constants, the lowest optical mode at Γ is 71 cm⁻¹, moving the atoms mostly perpendicular to c, with 72% of its kinetic energy on Zn, 18% on Te and 10% on S; and the lowest mode of the waves that double the cell, at R, is 46 cm⁻¹, moving the atoms mostly perpendicular to c, with 65% of its kinetic energy on Te and 35% on Zn. A mode can be low because its atoms are heavy, so these shares needn't show which atom is held most loosely.", "A separate calculation of its harmonic spectrum, by frozen waves, found no imaginary mode at its own wavevectors."]}, "run_times": {"this_property": ["Drawing of randomly displaced supercells: 1 s on 4 vCPUs (AMD EPYC).", "r²SCAN single point, 116 runs: from 8 s (16 atoms, 2×2×2 k-mesh) to 26 s (28 atoms, 12 k-points) on 4 vCPUs (AMD EPYC), summing to 31 min.", "r²SCAN single point, 16 runs: from 7 s (32 atoms, 12 k-points) to 19 s (32 atoms, 3×3×3 k-mesh) on 16 vCPUs (AMD EPYC), summing to 2.9 min.", "r²SCAN DFPT permittivity and Born charges with their ground state (4 atoms, 256 k-points, 864-point k-mesh for the density and further k-points of its own for the field's response): 43 s on 4 vCPUs (AMD EPYC).", "phono3py and FourPhonon, phonon Boltzmann transport with three-phonon scattering and randomly sampled four-phonon processes, after a fit of force constants to given forces (4 atoms, 3,757 three-phonon q-points): 2.5 min on 16 vCPUs (AMD EPYC).", "Together these used 3.6 vCPU-hours."]}}